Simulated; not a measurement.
{"formula": "InAlSb2", "space_group": "P-4m2", "property": "a calculation that gave no result", "of": {"calculation": "a search for hops corrected by DFT", "settings": {"ion": "Sb", "by": "interstitial", "charge": 0, "directions": 1}}, "method": {"name": "a search for hops corrected by DFT, for the crystal as relaxed in r²SCAN+rVV10", "program": "UPET 0.3.1, and the DFT code"}, "notes": ["The remaining notes are on the crystal's structure and ground state.", "Without spin–orbit coupling, a narrow gap in r²SCAN+rVV10 of a compound of Sb, Te, Hg or Tl can be too wide as well as too narrow.", "With spin–orbit coupling a gap in r²SCAN+rVV10 is usually too narrow, so it needn't be nearer the real one than the gap without."], "structure": {"cell": {"a": 4.476, "c": 6.34}, "sites": [["In", "1a", 0, 0, 0], ["Al", "1c", 0.5, 0.5, 0.5], ["Sb", "2g", 0, 0.5, 0.2669]], "relaxed_in": "r²SCAN+rVV10", "starting_structure": "a calculated one from the Materials Project"}, "ground_state": {"method": "r²SCAN+rVV10", "program": "dft", "energy_above_hull_meV_per_atom": 8, "magnetic_order": "none"}, "notes_on_the_results": {"notes": ["No barrier is given for interstitial Sb in a neutral cell, since DFT didn't settle the saddle in 10 steps from the learned potential's structure. The search ran in the learned potential PET-MAD, in a supercell of 64 atoms that repeats every 12.7 Å, with the crystal's lattice held. The supercell is neutral, but its interstitial may pass charge to the crystal's bands, and a real one may be charged. As the potential relaxes it in this supercell, without DFT, the interstitial can rest in several forms. Form A is a pair of Sb atoms 2.78 Å apart that share one Sb site. Form B, which is 0.16 eV higher, is at (0.26, 0.00, 0.20), with 1 In at 2.71 Å and 2 Sb at 2.80 Å (1 atom of In has moved 1.3 Å). Form C, which is 0.20 eV higher, is a pair of Sb atoms 2.77 Å apart that share one Sb site. Form D, which is 0.24 eV higher, is at (0.39, 0.22, 0.32), with 1 Al at 2.53 Å and 2 Sb at 2.74 to 2.94 Å. In r²SCAN+rVV10, form A is the lowest, and form C is 0.20 eV higher, form D is 0.26 eV higher and form B is 0.41 eV higher. As DFT relaxed form B, an atom moved 0.9 Å, so its energy may be another form's. Energies are counted from the interstitial's lowest form, and the potential's values, in the same supercell, are in brackets. Those values, all of the potential's other figures below and the lengths of the hops come from structures that the potential relaxed and DFT didn't. The interstitial's hops calculated in r²SCAN+rVV10 are one from form A to form D, in which 2 atoms move together, by 1.65 and 1.55 Å, with its saddle at 0.25 eV (0.41); one from form C to form D, in which 2 atoms move together, by 1.95 and 1.62 Å, at 0.26 eV (0.44); one from form C to form D, in which 2 atoms move together, by 2.42 and 1.62 Å, at 0.26 eV (0.44); one from form C to form D, in which 2 atoms move together, by 1.62 and 1.61 Å, at 0.30 eV (0.55); one from form A to form C, of 2.21 Å along ⟨111⟩, at 0.37 eV (0.49); one from form D to form D, of 2.72 Å in the ab plane, at 2.44 eV (0.49). DFT's steps broke off before they had settled the saddle at 2.44 eV, so that energy is only the last step's, and is no result. The potential's own energies, on structures that it relaxed and DFT didn't, give 0.44 eV in this supercell. Taken as they stand, DFT's give a path along a, or along a like direction in a separate row at 0.26 eV. That figure comes from a run that broke down, so it is no result. For such a defect a potential can be much farther from DFT than for a simple ion in a salt. In the supercell the potential has 0.44 eV for the saddle that limits its own easiest path, and on the same structures, with no atom moved, a second potential, PET-OMat, has 0.29 eV.", "The remaining notes are on the crystal's structure and ground state.", "The crystal lies 8 meV per atom above another structure of this formula, one from Alexandria in space group I-42d."]}, "run_times": {"this_calculation": ["The learned potential PET-MAD, relaxations and nudged elastic bands for an interstitial's hops, then single points of the smaller cell in PET-OMat (65 atoms, at least 30 paths, minima and saddles relaxed again with 257 atoms): 2.4 h on 16 vCPUs (AMD EPYC).", "The learned potential PET-MAD, finite-difference Hessian to precondition DFT's steps, 10 runs (65 atoms): 36 to 52 s each on 4 vCPUs, summing to 7.6 min.", "r²SCAN+rVV10 single point, 40 runs (65 atoms, 1 k-point, spin-polarised): 14 to 41 s each on 16 vCPUs (AMD EPYC), summing to 17 min.", "Together these used 44 vCPU-hours."]}}